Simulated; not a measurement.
{"formula": "SrPtGe3", "space_group": "I4mm", "property": "surface energy and work function", "of": {"face": "(1 0 0)", "termination": "SrPtGe3, with SrPtGe3 at 2.25 Å beneath it as cut"}, "method": {"name": "r²SCAN on a slab", "program": "dft", "known_error": "In our r²SCAN tests, work functions were 0.2 eV too low on average and up to 0.7 (37 faces of 16 crystals), and five elements' mean surface energies within 21% of measurement; compounds' are untested."}, "notes": ["The surface stress is rough: in our test on one face of a metal, it went from 0.8 to 1.9 N/m with the mesh and the thickness.", "The cut breaks 17.5 Sr–Ge (3.33 to 3.44 Å), 8.7 Sr–Pt (3.52 Å), 4.4 Ge–Ge (2.70 Å) and 4.4 Pt–Ge (2.51 Å) bonds per nm², for the two new faces together.", "The slab is bare and stoichiometric. A learned potential (PET-OMat) chose its cut and starting positions, from which r²SCAN relaxed it. A reconstruction may have been missed, and no other thickness was tried.", "The values leave out spin–orbit coupling."], "values": {"surface_energy_J_per_m2": 0.79, "work_function_eV": 3.92, "tensile_surface_stress_averaged_over_directions_N_per_m": 1.7, "outer_atoms_move_out_from_slab_middle_A": {"Ge": {"least": 0.0, "greatest": 0.16}, "Pt": -0.25, "Sr": -0.07}}, "structure": {"cell": {"a": 4.504, "c": 10.152}, "sites": [["Sr", "2a", 0, 0, 0], ["Pt", "2a", 0, 0, 0.3534], ["Ge", "2a", 0, 0, 0.5973], ["Ge", "4b", 0, 0.5, 0.244]], "relaxed_in": "r²SCAN", "starting_structure": "a calculated one from the Materials Project", "slab": {"atoms": 30, "thickness_A": 13.5, "surface_cell": {"a": 4.5, "b": 10.15, "gamma": 90.0}}}, "ground_state": {"method": "r²SCAN", "program": "dft", "energy_above_hull_meV_per_atom": 0, "magnetic_order": "none"}, "run_times": {"this_property": ["The learned potential PET-OMat, first guess at the structure, which DFT may not use (5 atoms): 6 s on 4 vCPUs (AMD EPYC).", "The learned potential PET-OMat, screening and relaxations of candidate slabs, 3 runs (at most 112 atoms): from 31 s (1 face) to 2.9 min (12 faces) on 16 vCPUs (AMD EPYC), summing to 3.9 min.", "r²SCAN relaxation in a fixed cell, 5 runs (cell with vacuum): from 12 s (15 atoms, 64 k-points, 4 steps) to 2.1 min (40 atoms, 35 k-points, 4 steps) on 16 vCPUs (AMD EPYC), summing to 4.7 min.", "r²SCAN single point, 7 runs: from 31 s (5 atoms, 2,088 k-points) to 3.0 min (40 atoms, 70 k-points, cell with vacuum) on 16 vCPUs (AMD EPYC), summing to 8.5 min.", "r²SCAN single point, 3 runs: from 43 s (15 atoms, 144 k-points, cell with vacuum) to 2.0 min (5 atoms, 2,304 k-points) on 4 vCPUs, summing to 4.3 min.", "Together these used 4.9 vCPU-hours.", "These runs were for 5 cuts of its faces together."]}}